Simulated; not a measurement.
{"formula": "Y3GaTe2", "space_group": "Immm", "property": "band gap", "method": {"name": "HSE06, without phonons or spin–orbit coupling, but for the values that name the coupling", "program": "dft", "known_error": "In our tests HSE06 closed several narrow gaps, of up to 0.3 eV, and an optical one of 0.75 eV. A zero can also be false where the real crystal has a lower symmetry."}, "notes": ["The calculation keeps the crystal's symmetry, so it could miss a gap that needs orbitals or charges to order, or atoms to pair."], "values": {"band_gap_eV": 0.0, "band_gap_with_spin_orbit_eV": 0.0}, "structure": {"cell": {"a": 4.211, "b": 6.061, "c": 13.186}, "sites": [["Y", "2a", 0, 0, 0], ["Y", "4i", 0, 0, 0.3495], ["Ga", "2d", 0.5, 0, 0.5], ["Te", "4j", 0.5, 0, 0.1734]], "relaxed_in": "r²SCAN+rVV10", "starting_structure": "a calculated one from the Alexandria database"}, "ground_state": {"method": "r²SCAN+rVV10", "program": "dft", "energy_above_hull_meV_per_atom": 19, "band_gap_eV": 0.0, "band_gap_with_spin_orbit_eV": 0.0, "magnetic_order": "none"}, "notes_on_the_results": {"notes": ["When HSE06 is made self-consistent with spin–orbit coupling, there is still no gap."]}, "run_times": {"this_property": ["HSE06 single point with band energies (6 atoms, 135 k-points, bands at 7 k-points): 2.2 min on 16 vCPUs (AMD EPYC).", "r²SCAN+SOC single point with band energies (6 atoms, 160 k-points, with a search for the band edges over many further k-points): 17 s on 16 vCPUs (AMD EPYC).", "HSE06+SOC single point with band energies (6 atoms, 135 k-points, bands at 3 k-points): 38 min on 16 vCPUs (AMD EPYC).", "r²SCAN single point, 2 runs (6 atoms): 5 s (72 k-points) and 12 s (540 k-points) on 4 vCPUs (AMD EPYC).", "r²SCAN single point with band energies (6 atoms, 320 k-points, bands at 210 k-points): 11 s on 16 vCPUs (AMD EPYC).", "Together these used 11 vCPU-hours."]}}